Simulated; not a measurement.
{"formula": "Ba2SrSn2", "space_group": "P4/mbm", "property": "plasma frequency and Fermi velocity", "method": {"name": "r²SCAN", "program": "The DFT code and BoltzTraP2 26.3.1", "known_error": "In our tests on 28 metals, its plasma frequencies missed the measured ones by 13% in the median and were mostly too high, most of all in the magnets Fe and FeSn, at 1.7 and 2.6 times the measured."}, "notes": ["BoltzTraP2 interpolated the bands from 64 irreducible k-points. The sums over the Fermi surface are at 300 K, without spin–orbit coupling. The plasma frequency is Drude's, unscreened. All electrons are taken to have one mean free path λ, which isn't calculated. Correlations that make electrons heavier are left out.", "These are the figures of the magnetic order that is given, and can change much with that order."], "caution": "The crystal's structure or ground state is in some doubt; see the notes after the results.", "values": {"plasma_frequency_eV": 1.62, "rms_fermi_velocity_1e5_m_per_s": 2.24, "resistivity_times_mean_free_path_1e-16_ohm_m2": 44.3, "lowest_plasma_frequency_eV": 1.21, "highest_plasma_frequency_eV": 2.23, "resistivity_times_mean_free_path_along_best_axis_1e-16_ohm_m2": 24.7, "resistivity_times_mean_free_path_along_worst_axis_1e-16_ohm_m2": 73.1, "spin_polarisation_of_current_percent": 20}, "structure": {"cell": {"a": 8.946, "c": 5.184}, "sites": [["Ba", "4g", 0.1724, 0.6724, 0], ["Sr", "2b", 0, 0, 0.5], ["Sn", "4h", 0.3842, 0.8842, 0.5]], "relaxed_in": "r²SCAN", "starting_structure": "a calculated one from the Alexandria database"}, "ground_state": {"method": "r²SCAN", "program": "dft", "energy_above_hull_meV_per_atom": 93, "magnetic_order": "ferromagnetic", "kind_of_order_is_decided_in_this_method": false}, "notes_on_the_results": {"notes": ["The plasma frequency is 1.21 eV in the ab plane and 2.23 along c, with a root mean square of 1.62.", "The resistivity times λ is 73.1 × 10⁻¹⁶ Ω m² in the ab plane and 24.7 along c, with a harmonic mean of 44.3.", "The mean plasma frequency is 1.26 eV for the majority spin and 1.03 eV for the minority spin, which add in squares. In these sums the two spins have 0.58 and 0.25 states per eV and atom, with root-mean-square velocities of 2.08 and 2.58 × 10⁵ m/s. With one relaxation time, the current's spin polarisation is 20%, in favour of the majority spin.", "The remaining notes are on the crystal's structure and ground state.", "The magnetic order is undecided, since a rougher run with opposed spins, which are slight within the atomic spheres, ended near or below parallel spins and wasn't followed up. DFT often gives a metal weak moments that the real one lacks, so this one's may not be real."]}, "run_times": {"this_property": ["r²SCAN single point with band energies, 3 runs (10 atoms, 250 k-points, spin-polarised): from 24 s (bands at 30 k-points) to 54 s (bands at 320 k-points) on 16 vCPUs (AMD EPYC), summing to 1.7 min.", "BoltzTraP2, band interpolation and Boltzmann transport, 2 runs (10 atoms, 12 bands): 3 s (30 irreducible k-points) and 3 s (64 irreducible k-points) on 4 vCPUs (AMD EPYC).", "Together these used 28 vCPU-minutes."]}}